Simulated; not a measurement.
{"formula": "Sr2MnHfO6", "space_group": "I4/m", "property": "phonon spectrum", "method": {"name": "harmonic phonons by finite displacements in r²SCAN+U", "program": "The DFT code for the forces and phonopy 4.13 for the interpolation, with our own scripts for the force constants and sums", "known_error": "In our tests of r²SCAN on magnetic insulators, mostly with a U, the highest optical frequency at Γ, without any longitudinal shift, was typically 1% from the measured one and at worst 35% (17 crystals), and the entropy, which lacks the spins' part, up to 22% too low (4)."}, "notes": ["The force constants are from frozen waves at 4 distinct wavevectors, on a superlattice that is at least 11 Å across.", "The LO–TO splitting is from Born charges and ε∞ found by perturbation theory with PBEsol+U, on the crystal as relaxed in PBEsol+U, with a U of 3.9 eV on Mn, so the longitudinal modes and the highest frequency are less sure than the rest.", "The sums over the modes are given whether or not the crystal survives to each temperature, and leave out anharmonicity, thermal expansion and the spins' part.", "An instability between the calculated wavevectors could be missed, as could a weak one to a uniform strain.", "The Debye temperature is that of a Debye spectrum with the same mean frequency, and can lie far from the usual one, which rests on the sound waves.", "Wavevectors q are in the reciprocal axes of the conventional cell.", "The values leave out spin–orbit coupling.", "The remaining notes are on the crystal's structure and ground state.", "In our tests on oxides, the gap in r²SCAN with a U missed measured ones by 0.5 eV on average, and was about as often too wide as too narrow.", "r²SCAN+U can choose the wrong magnetic order, or give one to a crystal that really has none."], "caution": "Some of these results are doubtful; see the notes after them.", "values": {"has_imaginary_modes": false, "highest_frequency_cm-1": 829, "optical_frequencies_at_gamma_cm-1": [27, 27, 129, 137, 137, 137, 137, 142, 148, 233, 233, 239, 280, 280, 293, 403, 403, 403, 423, 424, 424, 562, 562, 565, 609, 611, 823], "frequencies_at_zone_boundary_cm-1": {"q = (1/2, 1/2, 0)": [52, 94, 97, 106, 110, 130, 149, 152, 153, 173, 238, 243, 255, 284, 287, 294, 302, 314, 339, 342, 435, 435, 454, 484, 538, 549, 550, 617, 757, 797], "q = (1/2, 0, 1/2)": [84, 98, 104, 113, 121, 126, 156, 164, 186, 189, 195, 199, 225, 237, 244, 283, 338, 346, 375, 382, 416, 418, 441, 480, 588, 590, 600, 602, 774, 814], "q = (0, 0, 1)": [92, 92, 104, 107, 107, 108, 150, 150, 152, 196, 231, 231, 258, 283, 283, 297, 297, 313, 341, 341, 431, 431, 453, 487, 539, 549, 549, 617, 759, 795]}, "dispersion_cm-1": {"(ζ, 0, 0)": {"ζ = 0": [0, 0, 0, 27, 27, 129, 137, 137, 137, 142, 148, 151, 233, 239, 280, 280, 293, 314, 403, 403, 423, 424, 424, 450, 562, 565, 609, 611, 730, 823], "ζ = 1/2*": [87, 90, 107, 112, 120, 135, 158, 170, 172, 175, 183, 203, 222, 262, 274, 286, 310, 338, 379, 396, 399, 410, 470, 471, 571, 588, 599, 607, 773, 821], "ζ = 1": [92, 92, 104, 107, 107, 108, 150, 150, 152, 196, 231, 231, 258, 283, 283, 297, 297, 313, 341, 341, 431, 431, 453, 487, 539, 549, 549, 617, 759, 795]}, "(ζ, ζ, 0)": {"ζ = 0": [0, 0, 0, 27, 27, 129, 137, 137, 137, 142, 148, 151, 233, 239, 280, 280, 293, 314, 403, 403, 423, 424, 424, 450, 562, 565, 609, 611, 730, 823], "ζ = 1/4*": [32, 79, 89, 121, 122, 128, 130, 147, 152, 161, 165, 195, 252, 257, 270, 292, 297, 302, 378, 378, 435, 435, 440, 466, 562, 568, 585, 625, 756, 822], "ζ = 1/2": [52, 94, 97, 106, 110, 130, 149, 152, 153, 173, 238, 243, 255, 284, 287, 294, 302, 314, 339, 342, 435, 435, 454, 484, 538, 549, 550, 617, 757, 797]}, "(0, 0, ζ)": {"ζ = 0": [0, 0, 0, 27, 27, 129, 137, 137, 137, 137, 142, 158, 233, 233, 280, 280, 293, 317, 403, 403, 423, 424, 424, 454, 562, 562, 609, 611, 735, 823], "ζ = 1/2*": [69, 69, 103, 120, 120, 126, 133, 139, 139, 163, 163, 180, 248, 248, 269, 291, 291, 303, 377, 377, 432, 432, 438, 468, 555, 555, 580, 614, 753, 807], "ζ = 1": [92, 92, 104, 107, 107, 108, 150, 150, 152, 196, 231, 231, 258, 283, 283, 297, 297, 313, 341, 341, 431, 431, 453, 487, 539, 549, 549, 617, 759, 795]}}, "density_of_states": {"bin_width_cm-1": 50, "percent_of_modes": [0, 7, 16, 13, 8, 9, 7, 7, 7, 6, 1, 9, 4, 0, 0, 4, 2]}, "mean_frequency_cm-1": 326, "mean_frequency_by_element_cm-1": {"Sr": 130, "Mn": 351, "Hf": 172, "O": 412}, "debye_temperature_of_the_mean_frequency_K": 625, "widest_gap_cm-1": 105, "branch_groups": [{"branches": 24, "range_cm-1": [0, 487], "kinetic_energy_percent": {"O": 51, "Sr": 25, "Hf": 12, "Mn": 12}}, {"branches": 4, "range_cm-1": [538, 625], "kinetic_energy_percent": {"O": 97}}, {"branches": 2, "range_cm-1": [730, 829], "kinetic_energy_percent": {"O": 96}}], "zero_point_energy_meV_per_atom": 60.6, "vibrational_free_energy_meV_per_atom": {"50 K": 60, "100 K": 59, "200 K": 48, "298 K": 29, "600 K": -65, "1000 K": -246}, "vibrational_entropy_J_per_K_mol_atoms": {"50 K": 1.4, "100 K": 5.7, "200 K": 14.5, "298 K": 21.8, "600 K": 37.1, "1000 K": 49.3}, "isochoric_heat_capacity_J_per_K_mol_atoms": {"50 K": 3.5, "100 K": 9.2, "200 K": 16.3, "298 K": 19.8, "600 K": 23.3, "1000 K": 24.3}, "isochoric_specific_heat_at_298_K_J_per_g_K": 0.392, "mean_on_site_force_constant_N_per_m": {"Sr": 101, "Mn": 453, "Hf": 400, "O": 196}, "rms_displacement_along_one_axis_at_298_K_Å": null, "rms_displacement_along_one_axis_at_0_K_Å": null, "rms_displacement_by_axis_at_298_K_Å": null}, "structure": {"cell": {"a": 5.566, "c": 7.919}, "sites": [["Sr", "4d", 0, 0.5, 0.25], ["Mn", "2a", 0, 0, 0], ["Hf", "2b", 0, 0, 0.5], ["O", "4e", 0, 0, 0.2404], ["O", "8h", 0.2144, 0.266, 0]], "relaxed_in": "r²SCAN+U (U = 1.7 eV on Mn)", "starting_structure": "a calculated one, made by putting other elements into a structure from the Materials Project or the Crystallography Open Database and relaxing it with the learned potential PET-OMat"}, "ground_state": {"method": "r²SCAN+U", "program": "dft", "energy_above_hull_meV_per_atom": 0, "magnetic_order": "antiferromagnetic"}, "notes_on_the_results": {"notes": ["No mode is imaginary at the wavevectors that were calculated. Between them the interpolation dips to 3i cm⁻¹ in a few modes, which is probably its own error.", "The optical frequencies at Γ are without the shift of the longitudinal modes, which takes none above the highest.", "The zone's boundary is listed only where a wave doubles the cell. The softest mode there has 78% of its kinetic energy on O and 22% on Sr. O moves furthest.", "The displacements are unsettled and may be far off, and the sums at 50 to 200 K are less sure than the rest, since they rest on the longest waves, which the interpolation makes too soft.", "The forces are those of its calculated antiferromagnetic order at 0 K.", "The dispersion's lines are in the reciprocal axes of the conventional cell, and run from Γ up to the wave that doubles the primitive cell. A point with * is interpolated, which is least sure for the lowest branches, and can make a real mode imaginary. At ζ = 0 the longitudinal modes have their shift for that direction. Here the interpolation may well make the lowest modes too soft.", "The remaining notes are on the crystal's structure and ground state.", "In rougher runs, whose k-points may differ, another magnetic order lies only 0.8 meV per Mn above the one that is given, and has a gap in r²SCAN+U that is about 0.4 eV wider."]}, "run_times": {"this_property": ["r²SCAN+U single point, 47 runs (spin-polarised): from 14 s (20 atoms, 108 k-points) to 59 s (40 atoms, 54 k-points) on 16 vCPUs (AMD EPYC), summing to 29 min.", "PBEsol+U single point, 2 runs (20 atoms, spin-polarised): 13 s (36 k-points) and 21 s (150 k-points) on 4 vCPUs (AMD EPYC).", "PBEsol+U relaxation (20 atoms, 36 k-points, spin-polarised, 4 steps): 10 s on 16 vCPUs (AMD EPYC).", "PBEsol+U single point with band energies, 2 runs (20 atoms, 150 k-points, spin-polarised): 17 s (bands at 54 k-points) and 18 s (bands at 30 k-points) on 16 vCPUs (AMD EPYC).", "PBEsol+U DFPT permittivity and Born charges with their ground state (20 atoms, 64 k-points, further k-points of its own for the field's response, spin-polarised): 55 s on 16 vCPUs (AMD EPYC).", "phonopy, phonon spectrum and thermal properties from given force constants (10 atoms): 4 s on 4 vCPUs (Intel Xeon).", "phonopy, phonon density of states from given force constants (10 atoms): 3 s on 4 vCPUs (Intel Xeon).", "phonopy, phonon dispersion from given force constants (10 atoms): 1 s on 4 vCPUs (Intel Xeon).", "Together these used 8.3 vCPU-hours."]}}